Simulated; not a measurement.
{"formula": "CuZn2GeSe4", "space_group": "I-42m", "property": "optical response and colour of a metal", "method": {"name": "r²SCAN", "program": "dft", "known_error": "In our tests on 21 metals, its reflectance near 633 nm missed the measured one by 4 percentage points in the median, but by 19 to 28 in copper, TiN and AuAl₂, and in an earlier test by 38 in VN."}, "notes": ["The spectrum is that of independent particles, without local fields or spin–orbit coupling. The free electrons' damping isn't calculated, but taken as 0.1 eV. The transitions between bands are smeared by 0.1 eV, and their lifetimes, which would smooth peaks and dips, are left out.", "A reflectance is a flat surface's at normal incidence, and the colour is that of its mirror reflection in daylight. They and ε are means over polarisations. The film is free-standing and has that mean ε, and the sunlight is AM1.5G. The sphere is far smaller than the wavelength, and a value for a range is a mean over photon energy. The dip is the lowest clear local minimum from 390 to 750 nm, and its place is only rough.", "The lowest plasmon is taken as the first energy at which ε₁ rises through zero with an ε₂ under 2, or under 5 if that zero is sharp. The strongest peak of energy loss can lie far higher."], "values": {"unscreened_plasma_energy_of_free_electrons_eV": 2.04, "least_unscreened_plasma_energy_over_polarisations_eV": 1.07, "polarisation_of_plasmon_and_onset": "across c", "lowest_plasmon_eV": 0.7, "interband_onset_eV": 0.89, "width_of_clear_window_above_plasmon_eV": 0.19, "reflectance_percent": {"450 nm": 26, "550 nm": 22, "633 nm": 26, "650 nm": 25}, "permittivity_at_633_nm": {"ε1": 7.5, "ε2": 4.2}, "dip_in_reflectance": {"wavelength_nm": 560, "reflectance_percent": 21}, "interband_ε2": {"0.5 eV": 0.0, "0.75 eV": 0.03, "1 eV": 3.4, "1.25 eV": 4.4, "1.5 eV": 3.6, "2 eV": 4.6, "3 eV": 5.1, "5 eV": 7.3}, "colour_CIELAB": {"L*": 56, "a*": 4, "b*": -5, "C*": 6}, "sunlight_absorbed_by_an_opaque_piece_percent": 73, "daylight_through_a_10_nm_film_percent": 66, "width_of_hyperbolic_range_eV": 0.27, "absorption_of_a_small_sphere_in_water_um2_per_um3": {"400 to 700 nm": 7.0, "700 to 1350 nm": 4.7}, "mean_interband_ε2_from_800_to_2500_nm": 2.5}, "structure": {"cell": {"a": 5.717, "c": 11.38}, "sites": [["Cu", "2a", 0, 0, 0], ["Zn", "4d", 0, 0.5, 0.25], ["Ge", "2b", 0, 0, 0.5], ["Se", "8i", 0.2365, 0.2365, 0.1264]], "relaxed_in": "r²SCAN", "starting_structure": "a calculated one from the Alexandria database"}, "ground_state": {"method": "r²SCAN", "program": "dft", "energy_above_hull_meV_per_atom": 98, "magnetic_order": "none"}, "notes_on_the_results": {"notes": ["The free electrons' plasma energy is 2.04 eV (2.4 across c and 1.1 along c). The plasmon is given for light polarised across c, where the crystal conducts best. With the transitions between bands, the lowest plasmon lies at 0.70 eV, where that polarisation's ε₁ rises through zero and ε₂, with the free electrons' part, is 1.6. By axis, the lowest plasmons are: 0.70 eV across c and none under 8 eV (a zero at 0.33 eV is too damped) along c.", "Up to 8 eV, the mean ε₂ of the transitions between bands has local peaks of 5.1 at 1.2 eV, 8.1 at 3.4 eV and 11 at 5.8 eV. For light polarised across c, the ε₂ of the transitions between bands first reaches 1 at 0.89 eV. It stays under 1 from the plasmon up to 0.89 eV, which is a clear window of 0.19 eV.", "At 633 nm, depending on the polarisation, it reflects 24% across c and 30% along c, a contrast of 6 points.", "Between 0.5 and 5 eV, a small sphere of it in water absorbs with its most prominent peak at 0.62 eV, where its cross-section for each volume is 19 μm² per μm³ and ε is −3.4 + 2.3i for the polarisation that absorbs most. By 5 eV that cross-section has risen further, to 24. The sphere's plasmon needs ε₁ near −3.5 and a small ε₂.", "From 0.38 eV to 0.65 eV the crystal is hyperbolic: ε₁ is negative for one polarisation and positive for another, and in both larger in size than ε₂. The loss matters least at 0.44 eV, where ε is −17 + 6.3i across c and 4.0 + 1.3i along c. Its lower end is set by the positive ε₁, and just beyond it ε is 1.7 + 2.1i along c. Its upper end is set by the negative ε₁, and just beyond it ε is −1.6 + 1.9i across c."]}, "run_times": {"this_property": ["r²SCAN single point with independent-particle optics (8 atoms, 392 k-points, 196-point k-mesh for the optics, 114 bands, k·p interpolation between the k-points): 69 s on 4 vCPUs (AMD EPYC)."]}}